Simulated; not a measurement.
{"formula": "Cs3Ca2MgCl9", "space_group": "P-3m1", "property": "lattice thermal conductivity", "of": {"temperature_K": 600}, "method": {"name": "the phonons' Boltzmann equation with three-phonon, four-phonon and isotope scattering, and wave-like tunnelling between branches, on forces from r²SCAN+rVV10", "program": "The DFT code, phono3py 4.13 and FourPhonon 1.3, with our own scripts for the force constants", "known_error": "In our tests near 300 K, some in PBEsol, crystals that were too anharmonic for this method or had imaginary modes came out at 0.3 to 4 times the measured value."}, "notes": ["Ca and Mg are ordered here on sites with like surroundings, over which a real sample may mix them at random. The conductivity is the ordered model's. Scattering by disorder is left out, so the disordered alloy's may be several times lower, above all where it mixes unlike masses.", "An element's sites are numbered in the order in which the structure lists them.", "Wavevectors q are in the reciprocal axes of the conventional cell.", "The remaining notes are on the crystal's structure and ground state.", "The gap of a halide in r²SCAN+rVV10 is typically 25 to 35% too narrow, by our tests."], "caution": "Some of these results are doubtful; see the notes after them.", "values": {"conductivity_W_per_m_K": null}, "structure": {"cell": {"a": 7.421, "c": 9.1}, "sites": [["Cs", "1a", 0, 0, 0], ["Cs", "2d", "1/3", "2/3", 0.3333], ["Ca", "2d", "1/3", "2/3", 0.8232], ["Mg", "1b", 0, 0, 0.5], ["Cl", "3e", 0.5, 0, 0], ["Cl", "6i", 0.1595, 0.8405, 0.658]], "relaxed_in": "r²SCAN+rVV10", "starting_structure": "a calculated one from the Alexandria database"}, "ground_state": {"method": "r²SCAN+rVV10", "program": "dft", "energy_above_hull_meV_per_atom": 1, "magnetic_order": "none"}, "notes_on_the_results": {"notes": ["The conductivity isn't settled, since in displacements as large as thermal motion's at 600 K the cubic forces are 34.0% of the harmonic ones, and we trust force constants of the lattice at rest only up to 30%. The fitted force constants give no imaginary phonon.", "Its phonons' widths are on average 19.8% of their frequencies, counting none as over 100%, where we trust this perturbation theory only up to 8%. Without four-phonon scattering, whose calculated rates are unsure once they are so high, the mean width would be 10.5%. The solution itself came to 0.57 W/(m K), as a mean over directions. That and the figures below may be far off, and count as no values. In our tests, crystals that were too anharmonic mostly came out at 0.4 to 0.9 times their measured conductivities, but CuI at 4 times. The force constants were fitted to the forces in 84 randomly displaced supercells, with Born charges found by perturbation theory with r²SCAN.", "By direction, the solution came to 0.58 W/(m K) in the plane of a and b, and 0.56 along c.", "The heat capacity is 1.41 MJ/(m³ K). In displacements as large as classical thermal motion's, the cubic forces are 34% of the harmonic ones. The strongest bonds set that figure, which says little of a loosely held atom. Over all the modes, most of which carry little heat, the phonons' widths are on average 19.8% of their frequencies, and would be 10.5% without four-phonon scattering. Four-phonon collisions make 30% of the scattering of those that carry the heat.", "Half of the heat is carried by phonons below 64 cm⁻¹, and nine tenths below 232, in a spectrum that reaches 329. Half is carried by free paths of over 1.2 nm, in modes that hold 3.1% of the heat capacity. Half is carried by phonons that are faster than 2.0 km/s, and half by those that live longer than 0.52 ps. These medians follow whichever modes still carry the heat, so more scattering can raise them.", "By frequency, in steps of 50 cm⁻¹ from zero, the shares of the heat are 47, 12, 7, 17, 11 and 4%, with 2% above 300. By branch, counted from the lowest at each wavevector, the first 6 carry 16, 16, 14, 1, 0 and 0%, and the other 39 together 53%.", "These are the 8 modes with the largest shares of the heat on this mesh of 567 wavevectors, each with its number of equivalent wavevectors, its frequency, speed and lifetime, and their joint share: branch 3 at q = (1/9, 0, 0), ×6, 23 cm⁻¹, 3.7 km/s, 5.1 ps, 5.1%; branch 2 at q = (1/9, 0, 0), ×6, 15 cm⁻¹, 2.5 km/s, 8.4 ps, 3.7%; branch 1 at q = (1/9, 0, 0), ×6, 14 cm⁻¹, 2.3 km/s, 8.9 ps, 3.5%; branch 3 at q = (0, 0, 1/7), ×2, 21 cm⁻¹, 3.8 km/s, 6.5 ps, 2.2%; branch 3 at q = (1/9, 0, 1/7), ×6, 30 cm⁻¹, 3.3 km/s, 3.3 ps, 2.2%; branch 3 at q = (0, 1/9, 1/7), ×6, 31 cm⁻¹, 3.1 km/s, 2.9 ps, 1.7%; branch 1 at q = (1/9, 0, 1/7), ×6, 17 cm⁻¹, 2.2 km/s, 5.3 ps, 1.6%; branch 2 at q = (1/9, 0, 1/7), ×6, 20 cm⁻¹, 2.3 km/s, 5.0 ps, 1.6%. The modes nearest Γ also stand for the longer waves that the mesh misses, so their shares, and those of the lowest frequencies, depend on the mesh. The four-phonon rates are sampled at random, so the lifetime and share of a mode that is scattered mostly that way can be far off.", "It would be 26% higher without four-phonon scattering, the same with one isotope of each element, and the same by relaxation times, which treat every collision as resisting the flow. Tunnelling between modes gives 55% of it, or 0.31 W/(m K), which is left out of the shares of the heat above. Our own correction for the longest sound waves, which phono3py's mesh samples poorly, gives 5% of the conductivity. In grains of 100 nm, whose walls scatter every phonon, it is 0.56 W/(m K), or 98% as much. That includes 0.32 W/(m K) of tunnelling, which was calculated again with the walls' scattering added to the modes' widths. Of the heat in those grains, tunnelling aside, half is carried below 72 cm⁻¹ and nine tenths below 234, and the lowest three branches carry 43%. With tunnelling, the conductivity within such a grain is 0.56 W/(m K) along a, 0.56 along b and 0.55 along c. Tunnelling isn't calculated again for the mean values without four-phonon scattering and with one isotope of each element, but is held at 0.31 W/(m K).", "By the fitted force constants, the lowest optical mode at Γ is 49 cm⁻¹, moving the atoms mostly perpendicular to c, with 82% of its kinetic energy on Cs (82% on Cs2) and 17% on Cl (17% on Cl2); and the lowest mode of the waves that double the cell, at A, is 36 cm⁻¹, moving the atoms mostly perpendicular to c, with 72% of its kinetic energy on Cs (46% on Cs1 and 26% on Cs2) and 24% on Cl (20% on Cl1). Under 40 cm⁻¹ the fit can be off by tens of cm⁻¹, and can hide a weak instability. A mode can be low because its atoms are heavy, so these shares needn't show which atom is held most loosely.", "At 600 K its phonons are strongly damped. Heat then also shifts their frequencies, which is left out, and can change the value by a third or more.", "A separate calculation of its harmonic spectrum, by frozen waves, found no imaginary mode at its own wavevectors."]}, "run_times": {"this_property": ["Drawing of randomly displaced supercells: 1 s on 4 vCPUs (Intel Xeon).", "r²SCAN+rVV10 single point, 72 runs: from 6 s (75 atoms, 1 k-point) to 65 s (75 atoms, 6 k-points) on 16 vCPUs (Intel Xeon), summing to 16 min.", "r²SCAN+rVV10 single point, 16 runs: from 11 s (45 atoms, 1 k-point) to 18 s (60 atoms, 1 k-point) on 4 vCPUs (Intel Xeon), summing to 4.0 min.", "r²SCAN DFPT permittivity and Born charges with their ground state (15 atoms, 18 k-points, further k-points of its own for the field's response): 14 s on 16 vCPUs (Intel Xeon).", "phono3py and FourPhonon, phonon Boltzmann transport with three-phonon scattering and randomly sampled four-phonon processes, after a fit of force constants to given forces (15 atoms, 567 three-phonon q-points): 4.6 min on 16 vCPUs (Intel Xeon).", "Together these used 5.9 vCPU-hours."]}}